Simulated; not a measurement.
{"formula": "YPd4In", "space_group": "F-43m", "property": "relaxed structure and formation energy", "method": {"name": "r²SCAN", "program": "dft", "known_error": "On alloys and other crystals with few anions or none in our tests, it missed measured formation enthalpies by 0.05 eV per atom and volumes by 1.5% on average. Its competing phases and elements may have used any of our builds. Put on one zero, their energies agreed within 0.13 meV per atom in nine of ten, but about one magnetic run in fifty ended in another state."}, "notes": ["A learned potential took the relaxation's first steps, and DFT finished it. No distortion of lower symmetry was looked for, except any that an order of spins or orbitals brings, so the crystal may be unstable against one.", "The hull is built from a list of measured and predicted phases of these elements, in the same method. Most of those were relaxed by a learned potential and then loosely by DFT, which in a few left the potential's cell as it was.", "In our tests the cohesive energies of 22 transition metals missed by 0.4 eV per atom on average, and a compound carries its elements' errors in proportion.", "The states at the Fermi level are averaged over about 0.1 eV.", "The formation energy is relative to hcp Y (ferromagnetic in r²SCAN, unlike the real metal; the moments lower that metal by about 40 meV per Y atom), fcc Pd (ferromagnetic in r²SCAN, unlike the real metal; the moments lower that metal by about 10 meV per Pd atom) and tetragonal In.", "Our list of phases has no other structure of this formula, so none was compared."], "structure": {"cell": {"a": 7.55}, "sites": [["Y", "4a", 0, 0, 0], ["Pd", "16e", 0.6245, 0.6245, 0.6245], ["In", "4c", 0.25, 0.25, 0.25]], "relaxed_in": "r²SCAN", "before_relaxation": {"source": "a calculated one from the Alexandria database", "space_group": "F-43m", "cell": {"a": 7.617}, "sites": [["Y", "4a", 0, 0, 0], ["Pd", "16e", 0.6246, 0.6246, 0.6246], ["In", "4c", 0.25, 0.25, 0.25]]}}, "values": {"formation_energy_eV_per_atom": -0.69, "energy_above_hull_meV_per_atom": 96, "cohesive_energy_eV_per_atom": 4.51, "band_gap_eV": 0.0, "states_at_fermi_level_per_eV_per_atom": 0.48, "unenhanced_sommerfeld_coefficient_mJ_per_K2_per_mol_of_atoms": 1.13, "density_g_per_cm3": 9.71, "volume_Å3_per_atom": 17.93, "magnetic_order": "none", "dimensions_of_bonding": 3, "is_polar": false, "nearest_neighbours_Å": {"Pd–Pd": 2.66, "Pd–In": 3.13, "Y–Pd": 3.13}, "neighbours": {"Y": "12 Pd at 3.13 Å and 4 In at 3.27 Å", "Pd": "6 Pd (3 at 2.66 and 3 at 2.68 Å), 3 In at 3.13 Å and 3 Y at 3.13 Å [icosahedron]", "In": "12 Pd at 3.13 Å and 4 Y at 3.27 Å"}, "lowest_mixture_of_other_formulas": [{"formula": "YPd3", "space_group": "Pm-3m", "share_of_atoms": 0.564, "formation_energy_eV_per_atom": -0.883, "structure_is_from": "the Materials Project"}, {"formula": "Pd13In9", "space_group": "P-3m1", "share_of_atoms": 0.282, "formation_energy_eV_per_atom": -0.588, "structure_is_by_analogy": true}, {"formula": "YPd3In2", "space_group": "Pnma", "share_of_atoms": 0.154, "formation_energy_eV_per_atom": -0.791, "structure_is_by_analogy": true}], "energy_above_that_mixture_meV_per_atom": 96}, "notes_on_the_results": {"notes": ["No lower state came from starting with parallel spins."]}, "run_times": {"relaxation_and_ground_state": ["The learned potential PET-MAD, first guess at the structure, which DFT may not use (6 atoms): 9 s on 4 vCPUs (AMD EPYC).", "r²SCAN single point, 5 runs (6 atoms): from 7 s (7×7×7 k-mesh, light settings) to 17 s (7×7×7 k-mesh, spin-polarised, light settings) on 4 vCPUs (Intel Xeon), summing to 63 s.", "r²SCAN relaxation (6 atoms, 7×7×7 k-mesh, 4 steps): 21 s on 4 vCPUs (Intel Xeon).", "r²SCAN single point with band energies (6 atoms, 432 k-points, bands at 72 k-points): 23 s on 4 vCPUs (Intel Xeon).", "Together these used 7.7 vCPU-minutes."]}}